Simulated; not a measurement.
{"material": "amorphous SiO₂/largely crystalline HfO₂ with an oxide layer of 75% V and 25% Sc", "family": "dipole layers between amorphous silica and largely crystalline hafnia", "design": {"dopant": "V", "codopant": "Sc", "share": 25}, "added_cations_1e14_per_cm2": {"Sc": 1.81, "V": 5.44}, "method": "Learned potentials made this structure. NEP89 quenched the two films, and PET-MAD relaxed them, and then, with every mass set to 25 u, melted the middle of the stack at 5000 K, held it at 3200 K for 4.5 ps, cooled it to 1400 K in 9 ps and then to 100 K, and relaxed it. r²SCAN at 500 eV (PAW, Γ point, dipole correction) then relaxed it for up to 12 steps, towards 0.12 eV/Å. Atoms tagged 0 stayed where the potentials put them, and those tagged 2 moved as one body. The undoped stacks' and crystalline oxides' values were calculated beforehand in the DFT code, with the same PAW files. A threshold shift is the vacuum step of a blank, which is the same stack with a layer of HfO₂, less this stack's.", "check_against_measurements": "This method missed its check: for six elements, differences between mean shifts were 0.32 V off, where 0.25 was allowed and predicting no change gives 0.44. That supports a large change's direction, and not its size. The other quantities are unchecked. Measured with Sc alone, in other stacks: −0.05 V for a whole film of its oxide, with fixed charge taken out (Adachi et al., ECS Transactions 11(4), 157, 2007). No measured shift was compared for V.", "limits": "There is no silicon channel, gate metal or fixed charge, and the layer was put at the interface by hand. The potentials have no explicit long-range electrostatics. PET-MAD's energies favour large dipoles more than r²SCAN's do, so it probably exaggerates differences between layers. The slab's free faces can set its gap. The melt's height is fixed by an assumed volume for each oxide, which the added thickness mostly repeats.", "note": "This is one small glass. Its step scatters from glass to glass by 0.6 to 1.2 V, depending on the layer, so only the mean of many is a prediction. A state's shares are as the DFT code divides it among the atoms, and another division would give other shares.", "zero_of_the_shifts": "The blank only adds HfO₂ to HfO₂, which should shift nothing, yet its vacuum step lies 0.26 ± 0.05 V from that of the stack with no layer, for an unknown cause. So the zero of these shifts is unsure by about that much, and those from the blank were mostly more negative than the measured ones. This layer's mean shift is negative from the blank and positive from the stack with no layer, so the calculation doesn't show which way it moves a threshold.", "threshold_shift_of_all_cells_V": {"mean": -0.127, "standard_error": 0.072, "cells": 121, "mean_from_the_stack_with_no_layer": 0.141}, "r2SCAN": {"vacuum_step_hafnia_less_silica_eV": -2.648, "slab_gap_eV": 1.684, "highest_filled_state_shares": {"O": 0.94, "Si": 0.02, "Hf": 0.0, "V": 0.0, "Sc": 0.03}, "lowest_empty_state_shares": {"O": 0.28, "Si": 0.0, "Hf": 0.03, "V": 0.69, "Sc": 0.0}, "threshold_shift_V": 1.358, "largest_force_left_eV_per_angstrom": 0.097, "dopants": {"Sc": {"effective_coordination_number": 4.11, "oxygen_bond_angstrom": 2.032, "share_of_its_oxygens_on_Si": 0.56, "share_of_its_oxygens_on_Hf": 0.67}, "V": {"effective_coordination_number": 3.84, "oxygen_bond_angstrom": 1.708, "share_of_its_oxygens_on_Si": 0.0, "share_of_its_oxygens_on_Hf": 0.95}}, "Si_O_Si_bridges": 44, "oxygens_on_one_Si": 8, "O_O_bonds": 0}, "structure_from_the_learned_potentials": {"cell_angstrom": [10.5, 10.5, 30.0], "elements": "O Si O Si O O O Si Si Si Si O O O O O O O Si O O O O O O O O Si Si O O O Si Si Si Si O O O O O Si O Si Si O O Si O O O Si Si Si O O Si O O O O O O O O O O Si Si O O Si O O O Hf Hf O O O O Hf Hf O O Hf O O O Hf Hf O Hf O O O O O O Hf Hf Hf O Hf Hf O O O O O O O O O Hf Hf Hf O O O O Hf Hf O O O Hf O O Hf O Hf Hf O Hf O O O O Hf O O O O O O O O V O O Sc O O O O O V V Sc V O V O O V O O O O", "tags": "00011100100010000111001100100010110000110000111000011111110011111011111012211122112222122111112111222211121111111112222122222211112121212212222211111111111111111111111111", "positions_angstrom": [[5.39, 8.342, 5.952], [2.246, 3.444, 6.036], [2.34, 6.485, 8.02], [2.349, 8.881, 11.633], [9.146, 5.058, 10.824], [6.133, 8.786, 13.188], [1.194, 2.421, 5.319], [0.856, 8.887, 6.535], [7.891, 4.284, 10.16], [4.861, 2.137, 6.651], [2.404, 6.354, 6.391], [0.125, 1.775, 7.644], [9.445, 9.414, 10.685], [1.341, 10.381, 6.097], [5.27, 7.155, 8.268], [6.27, 3.005, 6.663], [5.158, 4.375, 8.511], [3.348, 3.777, 10.272], [1.541, 1.218, 11.324], [5.282, 6.474, 12.399], [3.773, 2.955, 5.744], [7.704, 4.504, 8.547], [9.106, 9.583, 13.466], [3.368, 4.461, 13.015], [3.962, 6.274, 6.023], [1.108, 8.76, 8.132], [2.431, 8.028, 10.257], [6.443, 4.4, 7.516], [5.823, 9.786, 6.566], [7.312, 9.922, 5.977], [7.271, 0.271, 10.289], [1.628, 7.661, 5.796], [6.739, 5.752, 12.241], [6.773, 1.65, 10.95], [0.986, 2.712, 8.624], [5.941, 8.342, 9.124], [6.418, 5.698, 6.524], [5.719, 9.681, 8.195], [2.545, 10.46, 11.315], [0.872, 8.719, 12.32], [4.353, 1.982, 8.202], [0.433, 1.247, 6.14], [5.031, 0.62, 6.093], [8.786, 10.09, 6.53], [10.09, 9.717, 12.146], [5.284, 8.452, 10.594], [3.552, 8.416, 12.577], [1.553, 7.498, 9.034], [9.752, 8.802, 6.267], [9.444, 0.815, 5.678], [1.853, 4.984, 5.701], [2.58, 3.948, 11.708], [0.151, 5.158, 10.299], [5.101, 8.076, 12.191], [0.154, 0.748, 12.041], [2.098, 2.461, 12.17], [6.146, 1.464, 14.001], [5.482, 2.359, 10.34], [0.121, 3.906, 9.271], [8.699, 10.322, 8.145], [7.552, 8.287, 9.31], [6.62, 5.036, 10.796], [6.222, 1.27, 12.414], [0.331, 6.608, 9.611], [1.449, 1.711, 9.79], [2.088, 3.343, 7.635], [1.311, 4.921, 11.406], [8.284, 9.719, 9.599], [4.524, 3.146, 9.347], [7.964, 2.732, 10.669], [1.984, 2.814, 15.028], [5.295, 6.881, 6.666], [5.317, 0.382, 14.843], [7.783, 0.621, 24.677], [7.455, 9.371, 22.864], [4.782, 5.671, 20.589], [3.769, 3.765, 14.805], [5.927, 7.532, 20.918], [10.224, 0.626, 24.626], [4.926, 9.378, 22.668], [0.137, 5.054, 18.768], [1.803, 3.976, 19.246], [1.093, 4.121, 23.153], [2.532, 4.12, 24.679], [4.973, 7.626, 24.626], [8.929, 5.871, 24.253], [10.47, 4.245, 16.187], [7.783, 4.121, 24.681], [2.206, 2.371, 22.865], [5.458, 9.547, 16.327], [9.162, 5.571, 17.125], [0.287, 6.931, 16.768], [4.018, 6.448, 17.278], [9.233, 0.61, 20.992], [2.533, 0.62, 24.679], [4.143, 2.601, 16.749], [5.444, 2.889, 14.421], [1.018, 4.523, 21.05], [7.455, 2.372, 22.866], [3.678, 5.87, 24.254], [3.678, 9.37, 24.252], [6.343, 4.123, 23.154], [9.123, 2.154, 18.786], [9.71, 5.429, 20.529], [9.533, 9.097, 20.623], [2.205, 9.371, 22.864], [8.739, 7.237, 20.68], [0.846, 7.83, 20.978], [0.242, 9.096, 18.945], [3.653, 3.988, 20.28], [3.09, 6.73, 20.437], [6.11, 4.202, 21.056], [7.88, 3.732, 16.814], [10.137, 1.582, 15.781], [5.127, 2.511, 20.496], [1.092, 0.621, 23.153], [8.929, 2.372, 24.254], [10.224, 4.126, 24.623], [10.178, 2.378, 22.669], [1.624, 2.364, 17.708], [7.784, 7.621, 24.678], [1.093, 7.621, 23.151], [8.928, 9.371, 24.253], [2.533, 7.62, 24.677], [10.177, 9.38, 22.667], [10.176, 5.88, 22.667], [7.229, 7.39, 19.168], [3.63, 10.498, 17.032], [0.838, 2.131, 20.163], [5.418, 9.463, 20.312], [2.205, 5.87, 22.864], [8.678, 0.176, 15.289], [6.342, 7.621, 23.153], [3.354, 9.34, 20.194], [6.342, 0.621, 23.152], [7.953, 6.163, 15.631], [7.456, 5.87, 22.867], [10.224, 7.626, 24.624], [2.541, 7.75, 18.162], [3.678, 2.37, 24.255], [4.928, 2.377, 22.67], [4.973, 4.125, 24.626], [4.974, 0.623, 24.625], [4.926, 5.88, 22.669], [4.763, 5.185, 15.777], [5.428, 6.21, 18.704], [7.902, 6.854, 12.42], [6.979, 4.644, 13.374], [9.722, 2.17, 20.556], [5.968, 0.722, 21.024], [7.368, 9.202, 15.64], [6.765, 4.584, 15.232], [8.627, 7.822, 17.714], [7.494, 0.904, 17.007], [6.364, 2.563, 18.888], [8.874, 3.67, 20.878], [5.693, 8.931, 18.388], [3.306, 1.512, 17.636], [10.226, 8.385, 17.383], [7.726, 7.969, 13.949], [2.278, 8.071, 19.804], [7.629, 9.28, 19.934], [0.732, 2.768, 16.152], [3.815, 1.511, 19.28], [4.537, 7.903, 16.01], [7.693, 2.339, 17.872], [2.782, 4.997, 17.83], [10.21, 9.521, 16.179], [7.703, 1.623, 14.42], [8.162, 5.588, 18.899]]}, "structure_after_r2SCAN": {"cell_angstrom": [10.5, 10.5, 30.0], "elements": "O Si O Si O O O Si Si Si Si O O O O O O O Si O O O O O O O O Si Si O O O Si Si Si Si O O O O O Si O Si Si O O Si O O O Si Si Si O O Si O O O O O O O O O O Si Si O O Si O O O Hf Hf O O O O Hf Hf O O Hf O O O Hf Hf O Hf O O O O O O Hf Hf Hf O Hf Hf O O O O O O O O O Hf Hf Hf O O O O Hf Hf O O O Hf O O Hf O Hf Hf O Hf O O O O Hf O O O O O O O O V O O Sc O O O O O V V Sc V O V O O V O O O O", "tags": "00011100100010000111001100100010110000110000111000011111110011111011111012211122112222122111112111222211121111111112222122222211112121212212222211111111111111111111111111", "positions_angstrom": [[5.39, 8.342, 5.952], [2.246, 3.444, 6.036], [2.34, 6.485, 8.02], [2.397, 8.905, 11.617], [9.156, 5.104, 10.83], [6.082, 9.072, 13.191], [1.194, 2.421, 5.319], [0.856, 8.887, 6.535], [7.876, 4.382, 10.157], [4.861, 2.137, 6.651], [2.404, 6.354, 6.391], [0.125, 1.775, 7.644], [9.468, 9.566, 10.663], [1.341, 10.381, 6.097], [5.27, 7.155, 8.268], [6.27, 3.005, 6.663], [5.158, 4.375, 8.511], [3.319, 3.871, 10.194], [1.704, 1.277, 11.31], [5.56, 6.63, 12.63], [3.773, 2.955, 5.744], [7.704, 4.504, 8.547], [9.184, 9.862, 13.406], [3.453, 4.698, 12.868], [3.962, 6.274, 6.023], [1.108, 8.76, 8.132], [2.438, 8.038, 10.252], [6.443, 4.4, 7.516], [5.823, 9.786, 6.566], [7.312, 9.922, 5.977], [7.233, 0.341, 10.235], [1.628, 7.661, 5.796], [7.041, 6.04, 12.195], [6.761, 1.722, 10.898], [0.986, 2.712, 8.624], [5.941, 8.342, 9.124], [6.418, 5.698, 6.524], [5.719, 9.681, 8.195], [2.665, 10.48, 11.312], [0.906, 8.818, 12.29], [4.353, 1.982, 8.202], [0.433, 1.247, 6.14], [5.031, 0.62, 6.093], [8.786, 10.09, 6.53], [10.167, 9.863, 12.086], [5.3, 8.42, 10.616], [3.564, 8.364, 12.578], [1.553, 7.498, 9.034], [9.752, 8.802, 6.267], [9.444, 0.815, 5.678], [1.853, 4.984, 5.701], [2.625, 4.028, 11.658], [0.156, 5.161, 10.292], [5.152, 8.17, 12.239], [0.295, 0.864, 12.009], [2.303, 2.508, 12.156], [6.334, 1.885, 13.93], [5.404, 2.402, 10.396], [0.121, 3.906, 9.271], [8.699, 10.322, 8.145], [7.552, 8.322, 9.347], [6.69, 5.266, 10.808], [6.391, 1.395, 12.421], [0.336, 6.612, 9.615], [1.543, 1.746, 9.779], [2.088, 3.343, 7.635], [1.279, 4.906, 11.426], [8.267, 9.769, 9.596], [4.493, 3.16, 9.327], [7.913, 2.832, 10.64], [2.262, 3.208, 14.93], [5.295, 6.881, 6.666], [5.465, 0.934, 14.872], [8.15, 1.236, 24.522], [7.822, 9.986, 22.709], [5.151, 6.261, 20.44], [4.027, 4.208, 14.666], [6.297, 8.124, 20.765], [10.591, 1.241, 24.471], [5.294, 9.992, 22.513], [0.5, 5.583, 18.624], [2.149, 4.496, 19.116], [1.46, 4.736, 22.998], [2.9, 4.735, 24.524], [5.341, 8.241, 24.471], [9.296, 6.486, 24.098], [10.789, 4.74, 16.035], [8.15, 4.736, 24.526], [2.573, 2.986, 22.71], [5.63, 9.998, 16.226], [9.493, 6.095, 16.937], [0.598, 7.44, 16.618], [4.36, 6.872, 17.114], [9.57, 1.225, 20.85], [2.9, 1.235, 24.524], [4.452, 3.043, 16.548], [5.683, 3.379, 14.148], [1.377, 5.102, 20.907], [7.822, 2.988, 22.71], [4.045, 6.486, 24.099], [4.046, 9.985, 24.098], [6.71, 4.738, 22.999], [9.567, 2.77, 18.659], [10.08, 6.02, 20.356], [9.884, 9.703, 20.445], [2.572, 9.986, 22.709], [9.103, 7.839, 20.504], [1.212, 8.46, 20.812], [0.528, 9.682, 18.745], [4.021, 4.589, 20.13], [3.441, 7.297, 20.337], [6.476, 4.801, 20.903], [8.233, 4.216, 16.673], [10.368, 2.073, 15.631], [5.499, 3.11, 20.328], [1.459, 1.236, 22.998], [9.296, 2.987, 24.099], [10.591, 4.742, 24.468], [10.545, 2.993, 22.514], [1.91, 2.873, 17.59], [8.151, 8.236, 24.523], [1.46, 8.236, 22.996], [9.296, 9.986, 24.098], [2.9, 8.235, 24.522], [10.544, 9.995, 22.512], [10.544, 6.495, 22.512], [7.594, 7.969, 18.991], [3.84, 10.971, 17.0], [1.247, 2.665, 20.087], [5.798, 10.048, 20.16], [2.572, 6.485, 22.709], [8.916, 0.601, 15.144], [6.71, 8.236, 22.998], [3.737, 9.907, 19.998], [6.709, 1.236, 22.997], [8.175, 6.644, 15.52], [7.823, 6.485, 22.712], [10.591, 8.241, 24.468], [2.862, 8.223, 18.029], [4.045, 2.985, 24.1], [5.295, 2.992, 22.515], [5.34, 4.74, 24.47], [5.341, 1.238, 24.47], [5.294, 6.495, 22.514], [5.083, 5.622, 15.623], [5.781, 6.75, 18.548], [8.041, 7.301, 12.276], [7.556, 4.976, 13.286], [10.116, 2.772, 20.439], [6.31, 1.316, 20.884], [7.54, 9.703, 15.536], [7.081, 4.965, 15.087], [8.937, 8.406, 17.501], [7.96, 1.384, 16.957], [6.755, 3.082, 18.751], [9.246, 4.274, 20.749], [6.031, 9.471, 18.239], [3.582, 2.033, 17.508], [10.551, 8.922, 17.197], [7.75, 8.336, 13.889], [2.658, 8.623, 19.65], [7.983, 9.88, 19.756], [0.991, 3.226, 16.022], [4.148, 2.133, 19.128], [4.738, 8.36, 15.867], [8.112, 2.848, 17.756], [3.099, 5.463, 17.651], [10.536, 10.021, 15.96], [7.885, 2.059, 14.362], [8.53, 6.165, 18.731]]}, "run_times": ["melt and quench of 2 cells with the learned potential PET-MAD, 64 runs (170 atoms): 3,135 to 6,532 s each on 4 vCPUs (AMD EPYC).", "r²SCAN relaxation, 127 runs (170 atoms): 95 to 1,466 s each on 16 vCPUs (AMD EPYC, Intel Xeon).", "HSE06 single point, 4 runs (170 atoms): 606 to 835 s each on 16 vCPUs (AMD EPYC)."]}